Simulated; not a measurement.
{"formula": "EuSe2", "space_group": "I4/mcm", "property": "relaxed structure and ground state", "method": {"name": "BLYP", "program": "dft", "in_general": "The crystal is relaxed with density functional theory in a plane-wave PAW code, using BLYP, a GGA functional, with spin. DFT starts from a learned potential's guess (PET-MAD or PET-OMat) where that lies near the starting structure, and from the starting structure too where the guess goes far. A few collinear magnetic orders are tried wherever a moment survives, and the relaxation keeps the starting symmetry unless such an order lowers it. All this is at 0 K, for perfectly ordered crystals, without zero-point energy, spin–orbit coupling, a Hubbard U or long-range dispersion forces.", "caveats": ["The ground state's runs didn't search the filling of the open d or f shell, so a state of lower energy, perhaps with a gap, may have been missed."]}, "notes": ["Eu's 4f electrons are in the valence. Functionals often place such levels poorly, and we haven't tested BLYP on them."], "caution": "Some of these results are doubtful; see the notes after them.", "values": {"volume_Å3_per_atom": 28.21, "density_g_per_cm3": 6.08, "formation_energy_eV_per_atom": -1.347, "band_gap_eV": 0.0, "magnetic_order": "ferromagnetic", "net_spin_moment_μB_per_formula_unit": 6.97, "largest_atomic_spin_moment_μB": 6.78}, "structure": {"cell": {"a": 6.531, "c": 7.938}, "sites": [["Eu", "4a", 0, 0, 0.25], ["Se", "8h", 0.1379, 0.6379, 0]], "relaxed_in": "BLYP", "starting_structure": "a calculated one from the Alexandria database", "before_relaxation": {"space_group": "I4/mcm", "cell": {"a": 6.371, "c": 7.768}, "sites": [["Eu", "4a", 0, 0, 0.25], ["Se", "8h", 0.1379, 0.6379, 0]]}}, "notes_on_the_results": {"notes": ["Relaxed EuSe₂: space group I4/mcm, 6 atoms in the primitive cell, 28.21 Å³ per atom, 6.08 g/cm³", "Neighbours: Eu has 8 Se at 3.22 Å [distorted EuSe₈ square antiprism]. Se has 1 Se at 2.55 Å and 4 Eu at 3.22 Å. The shortest Eu–Eu distance is 3.97 Å.", "Formation energy: −1.347 eV per atom, from bcc Eu (space group Im-3m, antiferromagnetic in BLYP) and trigonal Se (space group P3_121).", "Magnetism: undecided, since the lowest states are too close to rank with confidence. One has opposed spins and no net moment, and the results here are for another, which is ferromagnetic, with a net moment of 6.97 μB per formula unit (μ₀M = 0.959 T). The pairs that Se bridges at over 140° are Eu–Se–Eu at 6.09 Å (142°). The moments within atomic spheres, whose radii are about 0.4 of each atom's shortest bond and so grow with it, are Eu 6.78 μB.", "No state is clearly lower than this one, of those found from seven collinear starts. On the structure relaxed from parallel spins, rougher runs with fewer k-points give the states these energies in meV per Eu, by the share of Eu–Eu pairs that are opposed: parallel, 0; none at 3.97 Å, half at 4.62 Å and half at 6.09 Å, +0.2; all at 3.97 Å, half at 4.62 Å and half at 6.09 Å, +0.2; half at 3.97 Å, half at 4.62 Å and half at 6.09 Å, +1.1; none at 3.97 Å, all at 4.62 Å and all at 6.09 Å, +1.4. With the full k-points, and relaxed only where that promised a gain, the best other state lies 0.1 meV per Eu lower. That is within these runs' error, and here parallel spins are shown. The list leaves out further states, from +1.5 up.", "Band gap (BLYP): none, so it is a metal. The density of states at the Fermi level, averaged over about 0.1 eV, is 0.43 per eV per atom. Its spin polarisation is 52%, in favour of the majority spin. It isn't a half-metal: the minority spin has a gap of 0.61 eV, but the Fermi level lies 0.11 eV above it."]}, "run_times": {"this_calculation": ["The learned potential PET-OMat, first guess at the structure, which DFT may not use (6 atoms): 10 s on 4 vCPUs (AMD EPYC).", "BLYP single point, 9 runs (spin-polarised): from 6 s (6 atoms, 75 k-points) to 25 s (6 atoms, 8×8×8 k-mesh) on 4 vCPUs, summing to 1.8 min.", "BLYP single point, 3 runs (12 atoms, spin-polarised): from 10 s (108 k-points, light settings) to 36 s (256 k-points) on 16 vCPUs, summing to 57 s.", "BLYP relaxation (6 atoms, 7×7×7 k-mesh, spin-polarised, 6 steps): 18 s on 4 vCPUs (AMD EPYC).", "BLYP single point with band energies (6 atoms, 8×8×8 k-mesh, bands at 145 k-points, spin-polarised): 14 s on 16 vCPUs (Intel Xeon).", "BLYP single point with band energies, 2 runs (6 atoms, 8×8×8 k-mesh, spin-polarised): 10 s (bands at 17 k-points) and 11 s (bands at 25 k-points) on 4 vCPUs (AMD EPYC).", "Together these used 30 vCPU-minutes."]}}